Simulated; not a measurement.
{"formula": "YCr2Si2C", "space_group": "P4/mmm", "property": "plasma frequency and Fermi velocity", "method": {"name": "r²SCAN", "program": "The DFT code and BoltzTraP2 26.3.1", "known_error": "In our tests on 28 metals, its plasma frequencies missed the measured ones by 13% in the median and were mostly too high, most of all in the magnets Fe and FeSn, at 1.7 and 2.6 times the measured."}, "notes": ["BoltzTraP2 interpolated the bands from 780 irreducible k-points. The sums over the Fermi surface are at 300 K, without spin–orbit coupling. The plasma frequency is Drude's, unscreened. All electrons are taken to have one mean free path λ, which isn't calculated. Correlations that make electrons heavier are left out.", "These are the figures of the magnetic order that is given, and can change much with that order.", "The remaining notes are on the crystal's structure and ground state.", "r²SCAN puts the magnetic metals Cr, Fe and Co too low in energy beside many of their compounds, so one that has been made can seem unstable, most of all where that element is among its competing phases.", "r²SCAN can give a metal moments that are too large, or that the real one lacks, and can choose the wrong order."], "structure": {"cell": {"a": 3.949, "c": 5.343}, "sites": [["Y", "1a", 0, 0, 0], ["Cr", "2e", 0, 0.5, 0.5], ["Si", "2h", 0.5, 0.5, 0.2229], ["C", "1b", 0, 0, 0.5]], "relaxed_in": "r²SCAN", "starting_structure": "a calculated one from the Materials Project"}, "values": {"plasma_frequency_eV": 2.56, "rms_fermi_velocity_1e5_m_per_s": 2.77, "resistivity_times_mean_free_path_1e-16_ohm_m2": 22.5, "lowest_plasma_frequency_eV": 2.28, "highest_plasma_frequency_eV": 2.69, "resistivity_times_mean_free_path_along_best_axis_1e-16_ohm_m2": 19.3, "resistivity_times_mean_free_path_along_worst_axis_1e-16_ohm_m2": 33.9}, "ground_state": {"method": "r²SCAN", "program": "dft", "energy_above_hull_meV_per_atom": 21, "magnetic_order": "antiferromagnetic"}, "notes_on_the_results": {"notes": ["The plasma frequency is 2.69 eV in the ab plane and 2.28 along c, with a root mean square of 2.56. On their own k-mesh, these sums have 0.46 states per eV and atom at the Fermi level.", "The resistivity times λ is 19.3 × 10⁻¹⁶ Ω m² in the ab plane and 33.9 along c, with a harmonic mean of 22.5."]}, "run_times": {"this_property": ["r²SCAN single point with band energies, 7 runs (12 atoms, 588 k-points, spin-polarised): from 17 s (bands at 56 k-points) to 30 s (bands at 780 k-points) on 16 vCPUs, summing to 2.6 min.", "BoltzTraP2, band interpolation and Boltzmann transport, 4 runs (12 atoms, 12 bands): from 4 s (56 irreducible k-points) to 10 s (780 irreducible k-points) on 4 vCPUs (AMD EPYC), summing to 24 s.", "Together these used 43 vCPU-minutes."]}}